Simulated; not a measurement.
{"formula": "Bi2Te2BrCl", "space_group": "P3m1", "property": "Bader charges", "method": {"name": "r²SCAN+rVV10, with Bader's analysis of the density", "program": "our DFT code", "known_error": "In our tests on over 100 crystals, our DFT code's and VASP's mean charges of an element differed by 0.01 e in the median, and by about 0.3 e at most, in perchlorates, where our DFT code's match a calculation with all the electrons."}, "notes": ["Sites are numbered by element in the order of the structure's list, and are given only where an element's atoms differ by 0.05 e or more.", "A Bader charge is not an oxidation state: in a salt it's usually smaller, and in an alloy it also counts how the atoms share the space.", "Our own script averages the atoms' charges, and gives any maximum of the density on a bond between two like atoms of a non-metal or metalloid to those atoms.", "The values leave out spin–orbit coupling.", "The remaining notes are on the crystal's structure and ground state.", "The ground state's two gaps alone don't show whether spin–orbit coupling has inverted the bands.", "Without spin–orbit coupling, the gap in r²SCAN+rVV10 of a compound of Pb, Bi or Po can be far wider than the real one, as it is in PbTe and Bi₂Te₃.", "With spin–orbit coupling a gap in r²SCAN+rVV10 is usually too narrow, unless the bands are inverted, so it needn't be nearer the real one than the gap without."], "values": {"mean_charges_e": {"Bi": 1.03, "Te": -0.4, "Br": -0.59, "Cl": -0.68}, "charges_of_unlike_sites_e": {"Bi1": 1.07, "Bi2": 0.99}, "mean_basin_volumes_Å3": {"Bi": 25.7, "Te": 41.6, "Br": 37.5, "Cl": 32.0}}, "structure": {"cell": {"a": 4.269, "c": 12.949}, "sites": [["Bi", "1a", 0, 0, 0], ["Bi", "1b", "1/3", "2/3", 0.486], ["Te", "1a", 0, 0, 0.3516], ["Te", "1b", "1/3", "2/3", 0.8655], ["Br", "1c", "2/3", "1/3", 0.6312], ["Cl", "1c", "2/3", "1/3", 0.1282]], "relaxed_in": "r²SCAN+rVV10", "starting_structure": "a calculated one from the Open Quantum Materials Database"}, "ground_state": {"method": "r²SCAN+rVV10", "program": "our DFT code", "energy_above_hull_meV_per_atom": 0, "magnetic_order": "none"}, "run_times": {"this_property": ["Our DFT code, r²SCAN+rVV10 single point with Bader charges (6 atoms, 225 k-points): 46 s on 4 vCPUs (Intel Xeon)."]}}